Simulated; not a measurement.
{"film": "amorphous In–Ga–Mg oxide (In:Ga:Mg = 1:1:1)", "defect": "an oxygen vacancy", "series": "Oxygen vacancies in amorphous In–Ga–Mg oxide (In:Ga:Mg = 1:1:1), from site to site", "method": "Plane-wave PAW DFT in our DFT code, at the one k-point (¼, ¼, ¼) and at the film's own fixed lattice. r²SCAN found the structures, with the middle of a smooth cutoff at 330 eV in the searches and then at 540 eV. HSE06, DD-PBE0 and HISS are single points at those structures, at 510 eV. DD-PBE0 has 1/ε∞ = 0.3 of exact exchange, by the film's calculated ε∞, and HISS is a double range-separated hybrid. An even number of electrons was relaxed without spin, and then tested for a lower magnetic state in r²SCAN, but in the hybrids only at saddles with a narrow gap. \"HSE06, relaxed\" is no single point, but has each structure converged again in HSE06. At each charge DFT relaxed starting structures about the site, and for a full shell that stayed there a learned potential proposed more. The lowest form at the site was taken, which needn't be the lowest in the cell. Where hops were searched, it then settled, step by step, into any lower minimum that it reaches with its electrons kept, either over less than 0.2 eV or, if that minimum is no hop away, by a way no higher than its lowest hop. Values are for the settled form unless they say otherwise. A vacancy lies at that O site of the perfect film which is left over when all O are matched to those by the least movement, so it can move while trapped electrons stay on some of the same metals. An ionised one often settles at another site, and its main level then includes that move. Annealing, which wasn't done, would let an ionised one find lower sites and the glass close up further about it, and so raise its levels. Where no other start held two electrons, some moved metals or an O by 1 to 3 Å to make room for them, and how fast such a form arises is unknown. A formation energy has the Fermi level at the conduction edge, counts O from ½O₂ and H from ½H₂ at rest, and has Kumagai and Oba's correction for a charge's images. A level (q/q′) is the Fermi level at which those charges tie. Levels are counted from the same method's conduction edge in the perfect cell, with its atoms at rest, so a negative one is in the gap and a positive one in the band. That edge is at Γ, from a 2×2×2 mesh. Electrons that spread over more than a quarter of the atoms are the band's, and give no value. Atoms' shares and charges, lengths and harmonic wavenumbers are r²SCAN's. A free energy adds the ideal gas and three modes for each atom that comes or goes, and no other change in the film's vibrations or edges. To see whether the glass itself had relaxed, each full shell's form was undone, with any missing O put back in the best of up to 25 holes. A form one hop away wasn't, and may include such a gain. It's the end of one of the lowest few hops, and others may end lower. A metal counts as bonded to O and to H within 2.65 and 2.45 Å for In, 2.35 and 2.2 Å for Ga and 2.65 and 2.45 Å for Mg. A bond to O is broken or made if it passes that by 0.15 Å on both sides. Coordinates are in Å from the O, the vacant site, the H or the middle of two H.", "film's_making": "The film is modelled by 6 cubic and periodic cells of 154 atoms, with no surface and no hydrogen of their own. They're fully oxidised (In at +3, Ga at +3, Mg at +2), so no cation dopes them, and they have no carriers. A learned potential cooled each from a melt, at 30 K/ps from 1,900 to 700 K, at no pressure. Its cations began mixed at random, and cells so small can't show whether they would separate. r²SCAN relaxed the cells to zero pressure, though a cube keeps a shear stress, mostly of 1 to 2 GPa, and aged them: it put a vacancy (neutral, and +2) or a proton at each O, or a hydride beside each metal atom, relaxed, undid that and relaxed again, and kept forms that were over 0.04 eV lower with no O–O or metal–metal bond. A wider search can still find lower ones. A sputtered or ALD film isn't made so, and its structure may differ.", "known_errors": "A random sample of defects was repeated, across some tens of amorphous oxides of In or Sn with various other cations. At the same structures, 34 r²SCAN levels differed in VASP by 0.03 eV, and 70 formation energies by 0.05 (root mean squares; 2 and 4% of the gap). From each method's conduction edge, 136 levels lay on average 0.53 eV higher in r²SCAN than in the RPA with G₀W₀'s edge, and 0.38 higher in HSE06 (20 and 14% of G₀W₀'s gap). DD-PBE0's and HISS's differed from the RPA's by 2 and 4% of it (root mean squares), though their gaps are 19 and 23% wider. None of those was a one-electron level, or that of a hydroxyl's own search. The following tests are of the same methods in amorphous In–Ga–Zn oxides, and not in this film. At 34 sites r²SCAN's search was repeated with twice the effort and another seed. Of their 60 forms, 49 kept their energy within 0.05 eV. Seven came out lower, by up to 0.4 eV (about 30% of r²SCAN's gap), and four higher, by up to 0.75. Forms in five compositions were relaxed again in cells eight times as large, in r²SCAN at the lower cutoff and with no new search. Some bare vacancies then gave their electrons to the band, and fell by 0.4 to 1.5 eV (30% of r²SCAN's gap or more), so the small cell can hold forms that a film wouldn't. They were all three neutral ones whose filled level lay within 0.3 eV of the conduction edge, three of 13 from there to 0.7, and seven of nine at +1 within 0.6, but none of 13 deeper forms. With electrons kept at the defect, 39 levels moved by 0.05 eV (root mean square; 4% of that gap), and 81 formation energies by 0.06, but 20 others, in which more than five atoms move over 0.5 Å, by 0.18 (15%). Where the ionised vacancy barely stays at its site, how far it settles depends on the search. ", "lab_check": "Nothing that this method gives for defects in this film has been checked against measurements. Against six measured amorphous oxides with Sn or Mg, HSE06's gaps were on average 31% too narrow, and HISS's and DD-PBE0's 12 and 15% off (root mean squares). What follows is of the same method in oxides of In, Ga and Zn alone. We found no measured thermodynamic level or formation energy of this defect in an amorphous film, so those and their trends with composition are unchecked. In crystalline ZnO, each method makes the vacancy deep, with no stable +1 charge, as is observed. Its filled level's depth there was 32% (1.0 eV) less than its absorption peak's energy in HSE06, which misses our bar of 0.8 eV, and 9 to 11% less in DD-PBE0 and HISS. With no bar set, 53 neutral vacancies' filled levels in amorphous InGaZnO₄ were compared with the mean optical depths of states in two sorts of transistor, which were put down to vacancies only by comparison with DFT. On average HSE06's were 17 and 31% too shallow, DD-PBE0's 36 and 13% too deep, and HISS's within 15%. HSE06's gap of amorphous InGaZnO₄ is 21% under measured ones, and DD-PBE0's and HISS's are 8 to 9% over.", "cell": {"atoms": "In22 Ga22 Mg22 O88", "side_Å": 12.46, "film's_density_g/cm³": 5.2}, "site": "cell 4, site 123 (In2GaMg), an O that was chosen at random, apart from its cell's others", "that_O_in_the_perfect_film": {"its_metals_(and_how_many_O_each_has)": "Ga at 2.08 Å (5 O), In at 2.08 Å (4 O), Mg at 2.20 Å (5 O), In at 2.21 Å (5 O)", "Bader_charge_e": -1.34, "electron's_potential_energy_over_the_mean_at_O_eV": -0.42, "atoms_within_3.5_Å_xyz": "O 0.00 0.00 0.00; Ga -1.76 0.03 -1.10; In 0.71 1.67 1.01; Mg 1.64 -1.42 -0.40; In -0.76 -1.38 1.55; O 1.35 -1.55 1.61; O -2.21 -1.42 0.03; O -1.46 1.86 -1.30; O -0.95 -0.46 -2.73; Ga 0.73 0.30 -2.90; O 1.36 1.83 -2.08; O 1.95 -0.88 -2.32; O 0.76 1.16 3.03"}, "cell's_gap_eV": {"r²SCAN": 1.87, "HSE06": 2.9, "DD-PBE0": 4.09, "HISS": 3.84, "HSE06, relaxed": 2.98}, "calculated_static_permittivity_in_the_correction": 12.0, "charges": [{"charge": "+2", "starting_structures": "25, of which 14 went to another place or bonding", "has_settled_at_another_O_site": {"its_metals_(and_how_many_O_each_has)": "Mg at 1.96 Å (5 O), Mg at 2.03 Å (5 O), In at 2.12 Å (5 O), In at 2.15 Å (6 O)", "Bader_charge_e": -1.46, "electron's_potential_energy_over_the_mean_at_O_eV": 0.22}, "from_the_chosen_site_Å": 2.61, "film's_change": {"furthest_move": "O by 1.35 Å", "move_over_0.5_Å": "4 O and 2 Mg", "bonds_broken": "2 In–O and 5 Mg–O", "bonds_made": "2 In–O and 5 Mg–O"}, "atoms_within_3.5_Å_xyz": "O -0.45 0.96 -0.79; Mg 0.54 -0.18 -2.12; In -2.20 0.24 -0.01; In 0.80 1.02 1.82; O -1.56 -1.59 0.76; Mg 0.37 -2.29 0.68; O 1.37 -1.90 -0.92; O 1.54 -0.95 1.87; O 2.15 1.99 0.41; O -0.51 2.72 1.47; In -0.31 3.08 -0.63; O 2.56 0.19 -2.05", "formation_energy_eV": {"r²SCAN": 3.9, "HSE06": 4.15, "DD-PBE0": 5.23, "HISS": 5.26, "HSE06, relaxed": 4.24}, "of_which_the_images'_correction_in_r²SCAN_eV": 0.38, "formation_energy_at_the_chosen_site,_before_it_settles_eV": {"r²SCAN": 4.58, "HSE06": 4.73, "DD-PBE0": 5.76, "HISS": 5.7, "HSE06, relaxed": 4.82}}, {"charge": "+1", "starting_structures": "3", "trapped_electrons": {"of_the_highest_filled_level": "In with 4 O has 28% (and gains 0.39 e), In with 4 O has 11% (and gains 0.17 e)", "closest_of_those_metals": "In–In at 3.29 Å, against 3.43 in the perfect film"}, "film's_change": {"furthest_move": "O by 0.71 Å", "move_over_0.5_Å": "1 O", "bonds_broken": "1 In–O and 1 Mg–O", "bonds_made": "1 In–O"}, "trapped_electrons'_Kohn–Sham_level_eV": {"r²SCAN": -1.08, "HSE06": -1.62, "DD-PBE0": -2.65, "HISS": -2.14, "HSE06, relaxed": -1.62}, "formation_energy_eV": {"r²SCAN": 4.1, "HSE06": 4.09, "DD-PBE0": 4.65, "HISS": 4.77, "HSE06, relaxed": 4.14}, "of_which_the_images'_correction_in_r²SCAN_eV": 0.12}, {"charge": "0", "starting_structures": "37", "trapped_electrons": {"of_the_highest_filled_level": "In with 3 O has 29% (and gains 0.77 e), In with 4 O has 12% (and gains 0.31 e)", "closest_of_those_metals": "In–In at 2.98 Å, against 3.43 in the perfect film"}, "film's_change": {"furthest_move": "Mg by 0.32 Å"}, "atoms_within_3.5_Å_xyz": "In 0.57 1.55 1.05; In -0.67 -1.11 1.58; Ga -2.03 -0.02 -1.25; O -1.98 -1.40 -0.05; O 1.42 -1.48 1.46; Mg 1.85 -1.64 -0.46; O -1.52 1.74 -1.17; O -1.00 -0.46 -2.75; O 1.30 1.75 -2.02; Ga 0.72 0.26 -2.92; O 1.93 -0.93 -2.30; O 0.82 1.18 3.18", "trapped_electrons'_Kohn–Sham_level_eV": {"r²SCAN": -1.05, "HSE06": -1.61, "DD-PBE0": -2.62, "HISS": -2.08, "HSE06, relaxed": -1.65}, "formation_energy_eV": {"r²SCAN": 3.41, "HSE06": 3.18, "DD-PBE0": 3.25, "HISS": 3.55, "HSE06, relaxed": 3.17}}], "level_(+2/0)_from_the_conduction_edge_eV": {"r²SCAN": -0.24, "HSE06": -0.49, "DD-PBE0": -0.99, "HISS": -0.85, "HSE06, relaxed": -0.53}, "stable_charge_at_the_conduction_edge,_before_any_hop": {"r²SCAN": "0", "HSE06": "0", "DD-PBE0": "0", "HISS": "0", "HSE06, relaxed": "0"}, "those_methods_agree_on_it": true, "levels_with_every_charge_at_the_chosen_site_eV": {"(+2/0)": {"r²SCAN": -0.59, "HSE06": -0.78, "DD-PBE0": -1.25, "HISS": -1.08, "HSE06, relaxed": -0.82}, "(+2/+1)": {"r²SCAN": -0.48, "HSE06": -0.64, "DD-PBE0": -1.11, "HISS": -0.93, "HSE06, relaxed": -0.68}, "(+1/0)": {"r²SCAN": -0.69, "HSE06": -0.92, "DD-PBE0": -1.4, "HISS": -1.22, "HSE06, relaxed": -0.97}}, "correlation_energy_U_there,_the_second_electron's_level_less_the_first's_eV": {"r²SCAN": -0.21, "HSE06": -0.28, "DD-PBE0": -0.29, "HISS": -0.29, "HSE06, relaxed": -0.29}, "notes": ["At charge +2, the film doesn't go back once the defect is undone, but in r²SCAN stays 0.11 eV over where it began."], "note_on_the_runs": "A run of rough relaxations has up to four, with the time of all and the steps of the longest.", "run_times": ["rough r²SCAN relaxations of a search, in our DFT code, 38 runs (153 to 154 atoms): 50 to 1,137 s each on 4 vCPUs (AMD EPYC, Intel Xeon).", "relaxations with a learned potential, and not DFT, 2 runs (153 atoms): 3 to 6 s each on one shared H100.", "r²SCAN relaxation and single point, in our DFT code, 6 runs (153 to 154 atoms): 115 to 905 s each on 8 vCPUs (AMD EPYC, Intel Xeon).", "single points in HSE06, DD-PBE0, HISS, with the search for lower states, in our DFT code, 5 runs (153 to 154 atoms): 36 to 168 s each on one H100.", "HSE06 relaxation and single point, in our DFT code, 5 runs (153 to 154 atoms): 21 to 67 s each on one H100.", "the molecule O₂ in each method, in our DFT code (2 atoms): 476 s on 8 vCPUs (Intel Xeon).", "r²SCAN force constants by finite differences, in our DFT code (154 atoms): 272 s on 8 vCPUs (Intel Xeon).", "single points in r²SCAN, HSE06, DD-PBE0, HISS, with the search for lower states, in our DFT code (154 atoms): 97 s on one H100.", "single points in HSE06, with the search for lower states, in our DFT code (154 atoms): 34 s on one H100."]}